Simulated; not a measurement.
{"formula": "NaNp2Cl8", "space_group": "C2/m", "property": "magnetic ordering temperature, exchange couplings and magnons", "method": {"name": "r²SCAN+U (U = 1 eV on Np) fit to collinear orders' energies, with a classical Monte Carlo", "program": "The DFT code and UppASD 6.0.2", "known_error": "Our tests had too few crystals with such spins to give its error."}, "notes": ["These values belong to the calculated collinear order, which may well not be the real one, and another order would have others.", "The couplings are from the energies of collinear orders, with the relaxed crystal held. 19 runs were made, in cells of up to 22 atoms. The k-meshes have 30 to 60 points. The order's distortion, which is averaged out of the structure, is left out of these runs too. It lowers the calculated order, so the model can understate that order's stability and its ordering temperature.", "The Curie–Weiss temperature is much rougher than an ordering temperature, and can have the wrong sign where couplings compete.", "With the same couplings, quantum spins S would have mean-field and Curie–Weiss temperatures (S + 1)/S times as large as these classical ones.", "With a U the couplings and magnons may still be too strong. Classical spins order too low, which can hide that in the temperature.", "The remaining notes are on the crystal's structure and ground state.", "The ground state's moments on neptunium are the spins alone, without the orbital moments that spin–orbit coupling brings. The real moments on neptunium, and their order, may be quite different, or they may vanish.", "The ground state's two gaps alone don't show whether spin–orbit coupling has inverted the bands.", "r²SCAN+U can choose the wrong magnetic order, or give one to a crystal that really has none."], "caution": "Some of these results are doubtful; see the notes after them.", "structure": {"cell": {"a": 10.949, "b": 8.607, "c": 7.103, "beta": 102.45}, "sites": [["Na", "2a", 0, 0, 0], ["Np", "4i", 0.311, 0, 0.551], ["Cl", "4i", 0.1961, 0, 0.8324], ["Cl", "4i", 0.4377, 0, 0.2607], ["Cl", "8j", 0.1346, 0.1921, 0.3229]], "relaxed_in": "r²SCAN+U (U = 1 eV on Np)", "starting_structure": "a calculated one from the Open Quantum Materials Database"}, "values": {"curie_temperature_K": null}, "ground_state": {"method": "r²SCAN+U", "program": "dft", "energy_above_hull_meV_per_atom": 48, "magnetic_order": "ferromagnetic", "kind_of_order_is_decided_in_this_method": false}, "notes_on_the_results": {"notes": ["The fit is too poor for any of the figures below to be given as a value. Such a misfit comes from couplings of more than two spins, from orbitals that are filled differently in different orders, or from longer couplings than could be fitted.", "They are fitted to E = −Σ J e·e over pairs of unit vectors, so a positive J favours parallel spins. There are 7 couplings, out to 8.0 Å, which take in those of longer bonds. Of the couplings, 5 are too small to tell from none, and taken as none. The fit misses the energies by 4.6 meV per spin, where those energies span 47 meV per spin. The spins are Np 3.5 μB, by the orders' net moments. Spin–orbit coupling is left out, and the functional describes the f moments of Np badly, so what follows may be far from the truth.", "The chief couplings in meV, each with the first atom's number of such neighbours: Np–Np +29.8 (1 at 4.35 Å), +9.0 (1 at 6.69 Å).", "All of one atom's couplings add up to: Np +38.7 meV.", "In the model this order is stable against every small turn, so no spiral, canting or other order lies lower.", "In a classical Monte Carlo (UppASD) it orders at 4.0 K, against 150 K in mean field. Its couplings of over a twentieth of the strongest join the spins only into chains. The Monte Carlo's figure then rests on what little holds the order together, and on the shape of the sample that was simulated, so it isn't given as a value. Whether and where the real crystal orders would also depend on quantum fluctuations and on the anisotropy, which is left out. The Curie–Weiss temperature is +150 K for these classical spins.", "Magnons, by UppASD's linear spin-wave theory without anisotropy: their band is 44 meV wide, and some spins twist almost freely, at least in one direction, so no stiffness is given for the long waves.", "The remaining notes are on the crystal's structure and ground state.", "The magnetic order is undecided, since the lowest states are too close to rank with confidence.", "An order of the f orbitals shifts atoms by up to 0.06 Å, which is averaged out in the structure that is given."]}, "run_times": {"this_property": ["r²SCAN+U single point, 2 runs (11 atoms, 60 k-points, spin-polarised): 6.8 to 8.6 min each on 4 vCPUs.", "r²SCAN+U single point, 17 runs (22 atoms, spin-polarised): from 4.8 min (30 k-points) to 17 min (32 k-points) on 16 vCPUs, summing to 2.7 h.", "UppASD, classical Heisenberg Monte Carlo temperature scan with the model's ground state and spin waves (2 spins and 2 couplings per cell, supercells of some thousands of spins): 23 s on 16 vCPUs (AMD EPYC).", "Together these used 45 vCPU-hours."]}}